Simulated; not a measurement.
{"material": "amorphous Zr₂Al₂O₇", "defect": "interstitial B", "method": "These results are calculated by density functional theory, in the hybrid HSE06 unless a key names another functional. The film is modelled by 6 periodic cells, with no surface, which were chosen from 8 for a low energy and a wide gap. First the learned potential PET-MAD-S 1.6 quenched them from the melt at about 60 K/ps, with springs to keep hot anions from pairing. r²SCAN then aged each by keeping whichever of over 100 local disturbances lowered it, and r²SCAN+rVV10 relaxed it to zero stress. Plain r²SCAN then relaxed its atoms once more. Each site is a random hollow of a cell. The film only relaxes about the defect, and isn't melted or annealed with it, so an impurity that was there during growth may be bonded otherwise. The search can move the defect by a bond or more, and to another place at each charge. Our plane-wave PAW DFT code relaxed each charge at fixed volume and spin, first in r²SCAN (500 eV) from distorted starts and from the neighbouring charges' structures, and then in HSE06 (450 eV) from the best of those, at Γ. Spin–orbit coupling and zero-point motion are left out. Charged cells have Kumagai and Oba's correction, and vertical levels that of Gake et al., both in our own code, with the film's dielectric constants from perturbation theory in r²SCAN, at Γ in one to three of its cells.", "known_error": "In our tests, mostly on vacancies, H and main-group guests in oxides and nitrides, a site's thermodynamic level in HSE06 moved by 0.05 eV in VASP at the same structures (root mean square), by 0.2 in a cell four times as large, and by 0.2 with 60% more starts, which moved a mean of six sites by 0.1. Most hardly moved, and a few by 1 eV or more. Those starts moved HSE06's vertical levels by 0.4 eV, and formation energies in both HSE06 and r²SCAN by 0.2, apart from two sites in Si₃N₄. Where we compared them, HSE06's gaps of such cells lay from about 1.5 eV under measured ones (SiO₂ and AlN) to about 1 over (Nb₂O₅), so whether a level near an edge is in a real film's gap isn't settled.", "check_against_measurements": "In HSE06, eleven vertical levels in amorphous oxides were 0.9 eV from measured absorption, photoemission and detrapping energies (root mean square), which misses our bar of 0.6, though an absorption also has the attraction that these leave out. The error in a change was 1.2 eV, against 2.1 for predicting none. HSE06's thermodynamic levels in two silicate glasses failed against redox potentials in melts: under 80% of pairs were in order, and changes were worse than predicting none. A melt compensates each charge and these cells don't, and the errors follow the defect's charge, by about 1 eV for each unit.", "definitions": "A level is the Fermi level at which two relaxed charges are equal in energy, whatever barrier lies between them. A vertical level keeps the atoms of its first charge, and has no attraction between electron and hole. Each method's edges are its own highest filled and lowest empty levels of the same cell with nothing added. They can be tail states, and they and the film's own traps can lie on the miscoordinated atoms that a fast quench leaves. U is the level at which a charge gains an electron less that at which it loses one. It is given only at sites where every carrier is on or beside the defect, and the spin on the B changes in both steps with no bond between anions made or broken, so its mean needn't be the difference of the mean levels. A carrier counts as spread if under about half of it lies in a sphere of 15 atoms' volume. So small a cell can't hold a shallow, hydrogen-like state. A state with no unpaired electron is spin-restricted. Each method has its own state of each charge, which is the lowest that it found, except that one with a spread carrier has to be 0.7 eV lower to count, and one with a carrier trapped elsewhere 0.5 eV. Charges that weren't tried can be lower, as the film itself can trap further carriers. A bond is any contact within 0.45 Å of the covalent radii's sum that no third atom bridges at over 80°. Formation energies have the Fermi level at the method's own valence edge, and exchange atoms with α-rhombohedral B. They leave out what the glass itself gained, where undoing the defect shows a gain. If the B held all the change, its formal valence would be the charge. An atom's spin or share is that in its Voronoi cell.", "charges_tried": ["+3", "+2", "+1"], "site": "2 of 6", "place_angstrom": [3.61, 2.79, 6.46], "the_host_cells_atoms_by_number_of_bonds_in_r2scan": {"Al": {"4": 7, "5": 10, "6": 3}, "O": {"2": 1, "3": 44, "4": 24, "5": 1}, "Zr": {"5": 1, "6": 4, "7": 10, "8": 5}}, "structure_before_relaxing_made_from_the_r2scan_host": {"lattice_angstrom": [[10.906, -0.056, -0.169], [-0.057, 10.584, 0.031], [-0.17, 0.031, 10.558]], "positions_angstrom": {"Al1": [3.55, 3.93, 9.39], "Al2": [6.1, 5.06, 1.66], "Al3": [6.37, 8.73, 8.16], "Al4": [2.34, 6.41, 5.36], "Al5": [7.37, 2.56, -0.12], "Al6": [3.26, 8.27, 7.89], "Al7": [9.19, 10.02, 7.3], "Al8": [7.34, 7.09, 10.39], "Al9": [6.21, 3.18, 7.43], "Al10": [3.85, 9.82, 2.45], "Al11": [1.69, 1.82, 9.35], "Al12": [5.55, 7.2, 3.31], "Al13": [10.15, 10.46, 10.35], "Al14": [8.52, 5.2, 7.94], "Al15": [10.39, 1.71, 5.35], "Al16": [9.75, 10.48, 2.83], "Al17": [2.32, 9.44, 0.17], "Al18": [3.51, 9.02, 5.2], "Al19": [0.51, 7.87, 9.12], "Al20": [1.7, 11.08, 6.83], "O21": [8.63, 7.05, 11.61], "O22": [9.28, 9.27, 5.56], "O23": [7.06, 4.76, 7.01], "O24": [3.32, 0.02, 4.25], "O25": [10.43, 8.75, 7.73], "O26": [4.67, 5.93, 2.3], "O27": [8.99, 6.41, 6.73], "O28": [6.18, 1.02, -0.25], "O29": [7.41, 1.8, 1.68], "O30": [6.36, 7.21, 7.3], "O31": [5.49, 0.22, 2.3], "O32": [6.04, 6.27, 0.26], "O33": [1.94, 3.55, 8.69], "O34": [9.99, 4.17, 8.03], "O35": [9.24, 3.93, 2.27], "O36": [2.39, 9.46, 6.8], "O37": [4.09, 9.04, 0.71], "O38": [6.7, 1.2, 4.71], "O39": [6.93, 7.88, 4.49], "O40": [4.21, 8.38, 3.57], "O41": [0.64, 4.02, 0.69], "O42": [9.15, 10.62, 1.08], "O43": [0.5, 9.16, -0.08], "O44": [4.7, 9.33, 8.39], "O45": [0.96, 0.86, 5.25], "O46": [6.14, 3.69, 0.49], "O47": [4.06, 6.75, 8.67], "O48": [0.84, 3.34, 3.15], "O49": [7.54, 2.78, 8.6], "O50": [1.65, 8.02, 4.74], "O51": [10.92, 3.38, 5.59], "O52": [9.26, 1.2, 6.61], "O53": [9.32, 6.59, 4.29], "O54": [0.67, 1.4, 7.9], "O55": [0.88, 6.72, 7.64], "O56": [3.35, 5.02, 0.09], "O57": [2.49, 0.24, 9.57], "O58": [-0.05, 6.53, 10.08], "O59": [3.41, 3.38, 2.35], "O60": [6.54, 8.3, 1.95], "O61": [11.32, 0.77, 2.28], "O62": [11.07, 1.51, 10.19], "O63": [7.11, 5.95, 2.95], "O64": [2.27, 8.2, 9.41], "O65": [4.89, 4.11, 8.3], "O66": [5.38, 5.88, 4.95], "O67": [2.07, 9.42, 2.02], "O68": [2.35, 6.92, 1.37], "O69": [2.64, 5.55, 3.83], "O70": [3.66, 2.33, 10.12], "O71": [8.97, 2.99, 10.47], "O72": [9.2, 0.17, 8.93], "O73": [9.46, 1.5, 3.8], "O74": [3.62, 7.45, 6.23], "O75": [7.02, 8.71, 9.83], "O76": [3.27, 2.56, 4.76], "O77": [5.43, 3.31, 5.74], "O78": [3.28, 1.29, 7.22], "O79": [8.42, 4.11, 4.71], "O80": [0.2, 5.95, 2.46], "O81": [8.19, 5.76, 9.53], "O82": [10.3, 8.76, 2.85], "O83": [5.84, 3.52, 2.98], "O84": [8.05, 9.89, 3.18], "O85": [5.15, 9.82, 5.7], "O86": [5.7, 1.45, 7.48], "O87": [7.44, 9.72, 7.21], "O88": [2.92, 5.02, 6.4], "O89": [0.59, 5.84, 5.43], "O90": [3.26, 0.96, 1.84], "Zr91": [4.24, 4.26, 4.19], "Zr92": [4.08, 6.97, 0.2], "Zr93": [8.42, 7.77, 2.87], "Zr94": [4.92, 5.83, 7.11], "Zr95": [7.63, 2.58, 3.56], "Zr96": [2.12, 1.52, 3.42], "Zr97": [1.18, 7.86, 2.78], "Zr98": [10.49, 2.47, 1.46], "Zr99": [7.51, 5.91, 5.24], "Zr100": [4.69, 1.32, 5.65], "Zr101": [6.97, 10.15, 1.22], "Zr102": [7.13, 9.82, 5.18], "Zr103": [10.48, 7.59, 5.98], "Zr104": [9.57, 2.16, 8.51], "Zr105": [4.47, 0.68, 8.89], "Zr106": [0.96, 4.65, 7.22], "Zr107": [4.93, 2.12, 1.46], "Zr108": [10.36, 4.63, 3.93], "Zr109": [2.13, 4.92, 1.82], "Zr110": [9.77, 5.38, 10.95], "B111": [3.61, 2.79, 6.46]}}, "gap_in_hse06_ev": 5.45, "gap_in_r2scan_ev": 4.21, "levels": [{"charges": "+3/+2", "above_valence_edge_in_hse06_ev": 4.14, "below_conduction_edge_in_hse06_ev": 1.31, "above_valence_edge_in_r2scan_ev": 3.19, "notes_on_hse06": ["Here the spin changes on the atoms beside the B, and hardly on the B itself."]}, {"charges": "+2/+1", "above_valence_edge_in_hse06_ev": 3.38, "below_conduction_edge_in_hse06_ev": 2.07, "above_valence_edge_in_r2scan_ev": 2.54, "notes_on_hse06": ["Here the spin changes on the atoms beside the B, and hardly on the B itself."]}, {"charges": "+3/+1", "above_valence_edge_in_hse06_ev": 3.76, "below_conduction_edge_in_hse06_ev": 1.69, "above_valence_edge_in_r2scan_ev": 2.87}], "vertical_levels": [{"from_charge": "+2", "to_charge": "+3", "above_valence_edge_in_hse06_ev": 2.74, "below_conduction_edge_in_hse06_ev": 2.71}, {"from_charge": "+1", "to_charge": "+2", "above_valence_edge_in_hse06_ev": 1.07, "below_conduction_edge_in_hse06_ev": 4.38}], "states_in_hse06": [{"charge": "+3", "unpaired_electrons": 0, "lowest_of_the_charges_tried_at_fermi_levels": "below 3.76 eV", "formation_energy_in_r2scan_ev": -6.69, "correction_included_in_hse06_ev": 1.2, "bonds_of_the_added_B": "O at 1.46, O at 1.48, O at 1.48, O at 1.50 Å", "unpaired_electrons_tried_in_either_method": [0], "starts": {"HSE06": 1, "r²SCAN": 12}, "largest_force_ev_per_angstrom": 0.034, "relaxed_positions_of_atoms_that_moved_over_0.15_angstrom": {"Al2": [6.22, 5.37, 1.56], "Al3": [6.37, 8.89, 8.36], "Al4": [2.17, 6.4, 5.59], "Al5": [7.36, 2.6, 0.04], "Al6": [2.98, 8.19, 7.82], "Al8": [7.27, 7.06, 10.04], "Al9": [6.05, 3.21, 7.57], "Al11": [1.51, 1.82, 9.29], "Al12": [5.54, 7.36, 3.42], "Al15": [10.31, 1.45, 5.3], "Al17": [2.32, 9.61, 0.26], "Al18": [3.72, 9.13, 5.31], "Al20": [1.84, 11.27, 6.66], "O21": [8.51, 7.01, 11.45], "O24": [3.44, 0.18, 4.36], "O26": [4.84, 5.93, 2.53], "O30": [6.46, 7.14, 8.11], "O32": [5.94, 6.42, 0.17], "O33": [1.94, 3.5, 8.89], "O34": [9.9, 4.01, 7.87], "O35": [9.31, 3.73, 2.4], "O36": [2.67, 9.71, 6.78], "O38": [6.97, 1.18, 4.88], "O45": [0.95, 0.71, 5.15], "O46": [6.27, 3.77, 0.83], "O47": [3.85, 6.75, 8.61], "O48": [0.97, 3.36, 3.02], "O49": [7.37, 2.74, 8.73], "O50": [1.3, 7.84, 4.85], "O51": [10.95, 3.09, 5.35], "O54": [0.73, 1.62, 7.69], "O55": [1.35, 7.31, 7.44], "O57": [2.51, 0.42, 9.56], "O58": [-0.02, 6.54, 9.86], "O59": [3.58, 3.61, 2.29], "O60": [6.48, 8.2, 2.08], "O62": [10.93, 1.5, 10.07], "O63": [7.31, 5.75, 2.94], "O64": [2.32, 8.35, 9.52], "O65": [4.9, 4.28, 8.44], "O66": [5.49, 5.88, 5.1], "O69": [2.56, 5.61, 3.97], "O70": [3.97, 2.43, 10.21], "O73": [9.4, 1.28, 3.8], "O75": [7.04, 8.86, 10.01], "O76": [3.17, 2.79, 4.74], "O77": [4.92, 3.41, 6.03], "O78": [3.15, 1.96, 6.88], "O79": [8.54, 4.02, 4.75], "O82": [10.3, 8.7, 2.69], "O83": [5.68, 2.9, 3.53], "O84": [8.08, 9.73, 3.13], "O85": [5.33, 9.87, 5.64], "O86": [5.55, 1.47, 7.41], "O87": [7.45, 9.56, 7.19], "O88": [2.85, 4.49, 6.47], "O89": [0.53, 5.57, 5.84], "Zr91": [4.3, 4.49, 4.04], "Zr92": [3.97, 7.13, 0.09], "Zr93": [8.46, 7.64, 2.76], "Zr94": [5.08, 5.98, 7.28], "Zr99": [7.62, 5.77, 5.12], "Zr100": [5.01, 1.32, 5.29], "Zr102": [7.33, 9.74, 5.15], "Zr104": [9.3, 2.1, 8.53], "Zr106": [0.87, 3.97, 7.14], "Zr110": [9.81, 5.48, 10.82], "B111": [3.45, 3.18, 6.14]}}, {"charge": "+2", "unpaired_electrons": 1, "carriers": "on or beside the defect", "formation_energy_in_r2scan_ev": -3.5, "correction_included_in_hse06_ev": 0.59, "bonds_of_the_added_B": "O at 1.45, O at 1.48, O at 1.49, O at 1.56 Å", "atoms_with_most_spin": [{"atom": "Zr100", "spin": 0.39, "from_the_added_atom_angstrom": 2.6, "bonds": "O at 2.08, O at 2.10, O at 2.12, O at 2.21, O at 2.27, O at 2.37, O at 2.43 Å"}, {"atom": "Zr107", "spin": 0.13, "from_the_added_atom_angstrom": 5.0, "bonds": "O at 2.07, O at 2.14, O at 2.15, O at 2.17, O at 2.23, O at 2.30, O at 2.44, O at 2.54 Å"}], "other_minima": [{"uncorrected_energy_over_this_in_hse06_ev": 0.27, "unpaired_electrons": 1}], "unpaired_electrons_tried_in_either_method": [1], "starts": {"HSE06": 3, "r²SCAN": 21}, "largest_force_ev_per_angstrom": 0.035, "relaxed_positions_of_atoms_that_moved_over_0.15_angstrom": {"Al9": [6.06, 3.17, 7.52], "Al11": [1.53, 1.79, 9.26], "Al20": [1.76, 11.24, 6.7], "O30": [6.4, 7.16, 7.46], "O36": [2.65, 9.7, 6.77], "O70": [3.87, 2.34, 10.18], "O76": [3.03, 2.82, 4.8], "O77": [4.88, 3.39, 5.97], "O78": [3.1, 1.94, 6.91], "O83": [5.97, 3.62, 3.01], "O86": [5.53, 1.45, 7.43], "O88": [2.83, 4.55, 6.49], "Zr91": [4.32, 4.35, 4.01], "Zr100": [4.75, 1.2, 5.38], "Zr104": [9.41, 2.09, 8.48], "Zr106": [0.79, 4.61, 7.32], "B111": [3.34, 3.2, 6.17]}}, {"charge": "+1", "unpaired_electrons": 0, "carriers": "on or beside the defect", "lowest_of_the_charges_tried_at_fermi_levels": "above 3.76 eV", "formation_energy_in_r2scan_ev": -0.96, "correction_included_in_hse06_ev": 0.2, "bonds_of_the_added_B": "O at 1.39, O at 1.40, Zr at 2.31 Å", "unpaired_electrons_tried_in_either_method": [0, 2], "starts": {"HSE06": 1, "r²SCAN": 33}, "largest_force_ev_per_angstrom": 0.044, "relaxed_positions_of_atoms_that_moved_over_0.15_angstrom": {"Al2": [6.15, 5.3, 1.6], "Al3": [6.34, 8.87, 8.36], "Al4": [2.26, 6.47, 5.54], "Al6": [2.98, 8.16, 7.82], "Al8": [7.21, 7.03, 10.03], "Al11": [1.5, 1.79, 9.27], "Al15": [10.29, 1.56, 5.28], "Al17": [2.33, 9.61, 0.27], "Al18": [3.72, 9.15, 5.29], "Al19": [0.56, 8.02, 9.11], "O21": [8.48, 7.01, 11.47], "O24": [3.45, 0.17, 4.28], "O26": [4.76, 5.79, 2.58], "O30": [6.39, 7.13, 8.17], "O32": [5.91, 6.4, 0.23], "O33": [2.0, 3.45, 8.83], "O34": [9.97, 4.02, 7.91], "O36": [2.56, 9.6, 6.75], "O38": [6.92, 1.18, 4.81], "O45": [0.91, 0.77, 5.13], "O46": [6.25, 3.75, 0.78], "O47": [3.8, 6.71, 8.63], "O50": [1.36, 7.93, 4.84], "O51": [10.82, 3.22, 5.42], "O55": [1.32, 7.27, 7.47], "O57": [2.54, 0.41, 9.6], "O58": [-0.04, 6.59, 9.9], "O60": [6.47, 8.22, 2.11], "O63": [7.21, 5.83, 2.97], "O64": [2.31, 8.35, 9.52], "O66": [5.47, 5.94, 5.08], "O70": [4.0, 2.4, 10.22], "O73": [9.41, 1.36, 3.74], "O75": [7.01, 8.84, 10.02], "O76": [3.1, 2.7, 4.88], "O77": [5.31, 3.37, 5.86], "O78": [3.15, 1.56, 6.85], "O83": [5.65, 3.0, 3.39], "O85": [5.31, 9.9, 5.69], "O86": [5.55, 1.48, 7.46], "O87": [7.44, 9.56, 7.21], "O89": [0.56, 5.68, 5.68], "Zr91": [4.24, 4.42, 4.26], "Zr92": [3.94, 7.09, 0.09], "Zr94": [4.97, 5.92, 7.23], "Zr100": [4.96, 1.37, 5.41], "Zr102": [7.3, 9.77, 5.15], "Zr104": [9.37, 2.15, 8.49], "Zr106": [1.09, 4.16, 7.04], "Zr110": [9.81, 5.5, 10.86], "B111": [2.62, 2.66, 6.19]}}]}